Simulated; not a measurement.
{"formula": "MnCoNiSn", "space_group": "F-43m", "property": "plasma frequency and Fermi velocity", "method": {"name": "r²SCAN", "program": "The DFT code and BoltzTraP2 26.3.1", "known_error": "In our tests on 28 metals, its plasma frequencies missed the measured ones by 13% in the median and were mostly too high, most of all in the magnets Fe and FeSn, at 1.7 and 2.6 times the measured."}, "notes": ["BoltzTraP2 interpolated the bands from 120 irreducible k-points. The sums over the Fermi surface are at 300 K, without spin–orbit coupling. The plasma frequency is Drude's, unscreened. All electrons are taken to have one mean free path λ, which isn't calculated. Correlations that make electrons heavier are left out.", "These are the figures of the magnetic order that is given, and can change much with that order.", "The remaining notes are on the crystal's structure and ground state.", "r²SCAN can give a metal moments that are too large, or that the real one lacks, and can choose the wrong order."], "structure": {"cell": {"a": 6.037}, "sites": [["Mn", "4a", 0, 0, 0], ["Co", "4c", 0.25, 0.25, 0.25], ["Ni", "4d", 0.75, 0.75, 0.75], ["Sn", "4b", 0.5, 0.5, 0.5]], "relaxed_in": "r²SCAN", "starting_structure": "a calculated one from the Materials Project"}, "values": {"plasma_frequency_eV": 5.82, "rms_fermi_velocity_1e5_m_per_s": 8.9, "resistivity_times_mean_free_path_1e-16_ohm_m2": 15.0, "spin_polarisation_of_current_percent": 99}, "ground_state": {"method": "r²SCAN", "program": "dft", "energy_above_hull_meV_per_atom": 0, "magnetic_order": "ferromagnetic"}, "notes_on_the_results": {"notes": ["The mean plasma frequency is 5.80 eV for the majority spin and 0.44 eV for the minority spin, which add in squares. In these sums the two spins have 0.15 and 0.07 states per eV and atom, with root-mean-square velocities of 10.7 and 1.19 × 10⁵ m/s. With one relaxation time, the current's spin polarisation is 99%, in favour of the majority spin."]}, "run_times": {"this_property": ["r²SCAN single point with band energies, 3 runs (4 atoms, 16×16×16 k-mesh, spin-polarised): from 26 s (bands at 120 k-points) to 37 s (bands at 320 k-points) on 4 vCPUs (AMD EPYC), summing to 90 s.", "BoltzTraP2, band interpolation and Boltzmann transport, 2 runs (4 atoms, 8 bands): 13 s (56 irreducible k-points) and 14 s (120 irreducible k-points) on 4 vCPUs (Intel Xeon).", "Together these used 7.8 vCPU-minutes."]}}